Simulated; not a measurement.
{"material": "monolayer WSe₂ on Ru(0001)", "family": "contacts to monolayer semiconductors", "design": {"channel": "WSe2", "contact": "Ru", "face": null}, "system": "monolayer WSe₂ on Ru(0001)", "channel": "WSe₂", "contact": "Ru", "contact_structure": "hcp", "contact_face": "(0001)", "method": "One unstrained sheet on a slab of the contact, relaxed in r²SCAN+rVV10 by our DFT code, with 0.1 eV of Gaussian smearing, from a structure that the learned potential PET-MAD had chosen and relaxed. The free sheet's HSE06 band edges, with spin–orbit shifts from r²SCAN in VASP, are placed by the electrostatic potential at the sheet's innermost atoms. The values are the cells' weighted mean.", "check_against_measurements": {"summary": "Against published spectra of 18 monolayers on clean conductors (such as those of Bruix et al.), hole barriers were 0.20 eV off (root mean square, and 0.64 at worst), and the change from one channel to another 0.13 eV off, while three monolayer transistors' electron barriers (Xing et al. and Liu et al.) were 0.16 to 0.63 eV under the calculated ones. The change from one contact to another is much less sure: in those spectra it was 0.23 eV off, no better than predicting no change (0.20), and in devices, mostly of thicker flakes that were calculated as one sheet, it was 0.34 eV off against 0.42, a gain that rests on one laboratory's series, with only 5 of 14 large calculated changes measured at half their size or more. One more measured contact gave no result, as its relaxation didn't settle. A later comparison, with one spectrum each of MoSSe, WSSe, PtTe₂, phosphorene, arsenene and PbI₂ (such as that of Sakano et al.), was worse: their hole barriers were 0.38 eV off (0.73 for phosphorene), and a change of channel 0.41 eV, against 0.73 for predicting none. Beyond those, only the dichalcogenides of Mo and W, PtSe₂, InSe and GaSe were compared. The other properties, the metallic compounds and most of the other contacts weren't.", "properties": {"electron barrier": {"bar": "missed, with an error of 0.23 eV in a change of contact in spectra, against 0.20 for predicting no change, though it met the bar in devices and, over all the spectra, for a change of channel", "least_change_taken_as_resolved": "0.45 eV"}, "hole barrier": {"bar": "missed, with an error of 0.23 eV in a change of contact in spectra, against 0.20 for predicting no change, though it met the bar in devices and, over all the spectra, for a change of channel", "least_change_taken_as_resolved": "0.45 eV"}}, "failed": {"a barrier's change between two contacts, against spectra": "an error in a change of 0.23 eV, against a bar of 0.40 and 0.20 for predicting no change, though it beat that against devices"}}, "limits": "This is an ideal, clean and static contact to an undoped sheet, unlike a metal that is evaporated straight onto one. The free sheet's edges are moved rigidly, which leaves out the contact's screening of the gap and the mixing of their states. Barriers read from transistors can be far lower. Only Fe, Co and Ni have spin, and no charge density wave is looked for. The sheet can shift one thin slab's work function by up to about 0.3 eV.", "caution": "Some of these results are doubtful; see the notes after them.", "definitions": "The electron barrier is the sheet's conduction edge less the Fermi level, and the hole barrier the Fermi level less its valence edge. The spacing is between the two facing planes of atoms. The work of separation parts the two without letting either relax.", "free_sheet": {"lattice_A": [3.299, 3.299], "ionisation_energy_eV": 5.229, "electron_affinity_eV": 3.48}, "values": {"electron_barrier_eV": 0.83, "hole_barrier_eV": 0.92, "work_function_of_slab_underside_eV": 5.078, "vacuum_level_change_on_adding_sheet_eV": -0.785, "rigid_work_of_separation_J_per_m2": 1.289, "spacing_between_outer_planes_A": 2.451}, "cells": [{"contact_thickness": "5 planes", "contact_strains": [0.0179, 0.0179], "area_A2": 84.82, "weight": 0.5, "values": {"electron_barrier_eV": 0.844, "hole_barrier_eV": 0.905, "work_function_of_slab_underside_eV": 5.07, "vacuum_level_change_on_adding_sheet_eV": -0.764, "rigid_work_of_separation_J_per_m2": 1.318, "spacing_between_outer_planes_A": 2.442}, "largest_force_eV_per_A": 0.024, "structure_from_learned_potential": {"cell_A": [[9.896, 0.0, 0.0], [-4.948, 8.57, 0.0], [0.0, 0.0, 28.244]], "symbols": ["W", "Se", "Se", "W", "Se", "Se", "W", "Se", "Se", "W", "Se", "Se", "W", "Se", "Se", "W", "Se", "Se", "W", "Se", "Se", "W", "Se", "Se", "W", "Se", "Se", "Ru", "Ru", "Ru", "Ru", "Ru", "Ru", "Ru", "Ru", "Ru", "Ru", "Ru", "Ru", "Ru", "Ru", "Ru", "Ru", "Ru", "Ru", "Ru", "Ru", "Ru", "Ru", "Ru", "Ru", "Ru", "Ru", "Ru", "Ru", "Ru", "Ru", "Ru", "Ru", "Ru", "Ru", "Ru", "Ru", "Ru", "Ru", "Ru", "Ru", "Ru", "Ru", "Ru", "Ru", "Ru", "Ru", "Ru", "Ru", "Ru", "Ru", "Ru", "Ru", "Ru", "Ru", "Ru", "Ru", "Ru", "Ru", "Ru", "Ru", "Ru", "Ru", "Ru", "Ru", "Ru"], "positions_A": [[0.885, 4.009, 19.529], [0.858, 5.914, 21.197], [0.916, 5.884, 17.848], [-0.772, 6.883, 19.499], [-0.779, 8.791, 21.158], [-0.781, 8.789, 17.782], [-2.436, 9.739, 19.499], [-2.416, 11.623, 21.195], [-2.383, 11.655, 17.846], [4.19, 4.044, 19.553], [4.17, 5.934, 21.244], [4.172, 5.935, 17.887], [2.522, 6.862, 19.553], [2.491, 8.793, 21.195], [2.504, 8.748, 17.847], [0.868, 9.751, 19.497], [0.894, 11.643, 21.197], [0.893, 11.712, 17.849], [7.478, 4.054, 19.532], [7.486, 5.957, 21.198], [7.44, 5.971, 17.85], [5.798, 6.898, 19.556], [5.809, 8.814, 21.199], [5.752, 8.779, 17.852], [4.142, 9.741, 19.532], [4.17, 11.648, 21.192], [4.167, 11.649, 17.82], [0.047, 0.0, 15.375], [2.679, 0.64, 15.334], [0.755, 2.637, 15.334], [-1.137, 4.605, 15.334], [-3.004, 6.558, 15.374], [5.31, 1.318, 15.332], [3.379, 3.278, 15.373], [1.501, 5.311, 15.373], [-0.367, 7.27, 15.333], [8.001, 1.986, 15.336], [6.07, 3.915, 15.374], [4.188, 5.932, 15.398], [2.295, 7.961, 15.374], [-0.381, 1.538, 13.318], [2.284, 2.198, 13.318], [0.381, 4.175, 13.318], [-1.522, 6.153, 13.318], [-3.426, 8.131, 13.318], [4.948, 2.857, 13.318], [3.045, 4.835, 13.318], [1.142, 6.812, 13.318], [4.187, 0.22, 13.318], [7.612, 3.516, 13.318], [5.709, 5.494, 13.318], [3.806, 7.472, 13.318], [6.851, 0.879, 13.318], [0.0, 0.0, 11.176], [2.664, 0.659, 11.176], [0.761, 2.637, 11.176], [-1.142, 4.615, 11.176], [-3.045, 6.593, 11.176], [5.329, 1.318, 11.176], [3.426, 3.296, 11.176], [1.522, 5.274, 11.176], [-0.381, 7.252, 11.176], [7.993, 1.978, 11.176], [6.09, 3.956, 11.176], [4.187, 5.933, 11.176], [2.284, 7.911, 11.176], [-0.381, 1.538, 9.038], [2.284, 2.198, 9.038], [0.381, 4.175, 9.038], [-1.522, 6.153, 9.038], [-3.426, 8.131, 9.038], [4.948, 2.857, 9.038], [3.045, 4.835, 9.038], [1.142, 6.812, 9.038], [4.187, 0.22, 9.038], [7.612, 3.516, 9.038], [5.709, 5.494, 9.038], [3.806, 7.472, 9.038], [6.851, 0.879, 9.038], [0.0, 0.0, 7.0], [2.664, 0.659, 7.0], [0.761, 2.637, 7.0], [-1.142, 4.615, 7.0], [-3.045, 6.593, 7.0], [5.329, 1.318, 7.0], [3.426, 3.296, 7.0], [1.522, 5.274, 7.0], [-0.381, 7.252, 7.0], [7.993, 1.978, 7.0], [6.09, 3.956, 7.0], [4.187, 5.933, 7.0], [2.284, 7.911, 7.0]]}, "structure_after_dft": {"cell_A": [[9.896, 0.0, 0.0], [-4.948, 8.57, 0.0], [0.0, 0.0, 28.244]], "symbols": ["W", "Se", "Se", "W", "Se", "Se", "W", "Se", "Se", "W", "Se", "Se", "W", "Se", "Se", "W", "Se", "Se", "W", "Se", "Se", "W", "Se", "Se", "W", "Se", "Se", "Ru", "Ru", "Ru", "Ru", "Ru", "Ru", "Ru", "Ru", "Ru", "Ru", "Ru", "Ru", "Ru", "Ru", "Ru", "Ru", "Ru", "Ru", "Ru", "Ru", "Ru", "Ru", "Ru", "Ru", "Ru", "Ru", "Ru", "Ru", "Ru", "Ru", "Ru", "Ru", "Ru", "Ru", "Ru", "Ru", "Ru", "Ru", "Ru", "Ru", "Ru", "Ru", "Ru", "Ru", "Ru", "Ru", "Ru", "Ru", "Ru", "Ru", "Ru", "Ru", "Ru", "Ru", "Ru", "Ru", "Ru", "Ru", "Ru", "Ru", "Ru", "Ru", "Ru", "Ru", "Ru"], "positions_A": [[0.881, 4.004, 19.48], [0.848, 5.911, 21.142], [0.926, 5.878, 17.798], [-0.771, 6.884, 19.444], [-0.777, 8.794, 21.094], [-0.779, 8.793, 17.695], [-2.434, 9.743, 19.444], [-2.422, 11.62, 21.144], [-2.373, 11.662, 17.798], [4.192, 4.039, 19.523], [4.17, 5.935, 21.201], [4.172, 5.936, 17.866], [2.518, 6.866, 19.523], [2.492, 8.805, 21.144], [2.507, 8.739, 17.801], [0.873, 9.753, 19.442], [0.906, 11.641, 21.142], [0.897, 11.726, 17.8], [7.49, 4.054, 19.481], [7.495, 5.957, 21.146], [7.43, 5.978, 17.802], [5.803, 6.903, 19.525], [5.81, 8.828, 21.144], [5.743, 8.776, 17.802], [4.142, 9.753, 19.481], [4.171, 11.651, 21.142], [4.17, 11.652, 17.713], [0.052, -0.006, 15.356], [2.702, 0.62, 15.327], [0.748, 2.637, 15.325], [-1.136, 4.601, 15.325], [-2.996, 6.558, 15.358], [5.277, 1.307, 15.326], [3.371, 3.27, 15.357], [1.502, 5.323, 15.355], [-0.363, 7.303, 15.326], [8.001, 1.991, 15.326], [6.056, 3.914, 15.355], [4.186, 5.934, 15.379], [2.288, 7.972, 15.358], [-0.381, 1.538, 13.315], [2.284, 2.198, 13.315], [0.381, 4.175, 13.315], [-1.522, 6.153, 13.315], [-3.426, 8.131, 13.315], [4.948, 2.857, 13.315], [3.045, 4.835, 13.315], [1.142, 6.812, 13.315], [4.187, 0.22, 13.315], [7.612, 3.516, 13.315], [5.709, 5.494, 13.315], [3.806, 7.472, 13.315], [6.851, 0.879, 13.315], [0.0, 0.0, 11.191], [2.664, 0.659, 11.191], [0.761, 2.637, 11.191], [-1.142, 4.615, 11.191], [-3.045, 6.593, 11.191], [5.329, 1.318, 11.191], [3.426, 3.296, 11.191], [1.522, 5.274, 11.191], [-0.381, 7.252, 11.191], [7.993, 1.978, 11.191], [6.09, 3.956, 11.191], [4.187, 5.933, 11.191], [2.284, 7.911, 11.191], [-0.381, 1.538, 9.067], [2.284, 2.198, 9.067], [0.381, 4.175, 9.067], [-1.522, 6.153, 9.067], [-3.426, 8.131, 9.067], [4.948, 2.857, 9.067], [3.045, 4.835, 9.067], [1.142, 6.812, 9.067], [4.187, 0.22, 9.067], [7.612, 3.516, 9.067], [5.709, 5.494, 9.067], [3.806, 7.472, 9.067], [6.851, 0.879, 9.067], [0.0, 0.0, 7.05], [2.664, 0.659, 7.05], [0.761, 2.637, 7.05], [-1.142, 4.615, 7.05], [-3.045, 6.593, 7.05], [5.329, 1.318, 7.05], [3.426, 3.296, 7.05], [1.522, 5.274, 7.05], [-0.381, 7.252, 7.05], [7.993, 1.978, 7.05], [6.09, 3.956, 7.05], [4.187, 5.933, 7.05], [2.284, 7.911, 7.05]]}}, {"contact_thickness": "6 planes", "contact_strains": [0.0179, 0.0179], "area_A2": 84.82, "weight": 0.5, "values": {"electron_barrier_eV": 0.815, "hole_barrier_eV": 0.934, "work_function_of_slab_underside_eV": 5.087, "vacuum_level_change_on_adding_sheet_eV": -0.807, "rigid_work_of_separation_J_per_m2": 1.26, "spacing_between_outer_planes_A": 2.459}, "largest_force_eV_per_A": 0.016, "structure_from_learned_potential": {"cell_A": [[9.896, 0.0, 0.0], [-4.948, 8.57, 0.0], [0.0, 0.0, 30.365]], "symbols": ["W", "Se", "Se", "W", "Se", "Se", "W", "Se", "Se", "W", "Se", "Se", "W", "Se", "Se", "W", "Se", "Se", "W", "Se", "Se", "W", "Se", "Se", "W", "Se", "Se", "Ru", "Ru", "Ru", "Ru", "Ru", "Ru", "Ru", "Ru", "Ru", "Ru", "Ru", "Ru", "Ru", "Ru", "Ru", "Ru", "Ru", "Ru", "Ru", "Ru", "Ru", "Ru", "Ru", "Ru", "Ru", "Ru", "Ru", "Ru", "Ru", "Ru", "Ru", "Ru", "Ru", "Ru", "Ru", "Ru", "Ru", "Ru", "Ru", "Ru", "Ru", "Ru", "Ru", "Ru", "Ru", "Ru", "Ru", "Ru", "Ru", "Ru", "Ru", "Ru", "Ru", "Ru", "Ru", "Ru", "Ru", "Ru", "Ru", "Ru", "Ru", "Ru", "Ru", "Ru", "Ru", "Ru", "Ru", "Ru", "Ru", "Ru", "Ru", "Ru", "Ru", "Ru", "Ru", "Ru", "Ru", "Ru"], "positions_A": [[8.002, 0.082, 21.673], [7.983, 1.97, 23.364], [7.984, 1.973, 20.007], [6.334, 2.899, 21.675], [6.304, 4.829, 23.318], [6.317, 4.784, 19.969], [4.682, 5.789, 21.618], [4.707, 7.682, 23.317], [4.706, 7.749, 19.969], [11.291, 0.091, 21.651], [11.298, 1.994, 23.318], [11.253, 2.008, 19.969], [9.61, 2.935, 21.676], [9.623, 4.851, 23.32], [9.565, 4.816, 19.972], [7.956, 5.777, 21.653], [7.982, 7.685, 23.313], [7.979, 7.684, 19.941], [14.593, 0.045, 21.65], [14.566, 1.95, 23.318], [14.624, 1.921, 19.969], [12.937, 2.92, 21.619], [12.931, 4.828, 23.28], [12.93, 4.827, 19.902], [11.274, 5.776, 21.619], [11.292, 7.66, 23.315], [11.325, 7.692, 19.966], [-0.019, -0.04, 17.493], [2.669, 0.651, 17.453], [0.803, 2.602, 17.493], [-1.095, 4.615, 17.494], [-3.037, 6.601, 17.455], [5.307, 1.355, 17.493], [3.439, 3.315, 17.452], [1.536, 5.255, 17.452], [-0.387, 7.252, 17.454], [7.994, 1.976, 17.517], [6.102, 4.005, 17.493], [4.168, 5.934, 17.452], [2.237, 7.893, 17.492], [-0.381, 1.538, 15.439], [2.284, 2.198, 15.439], [0.381, 4.175, 15.439], [-1.522, 6.153, 15.439], [-3.426, 8.131, 15.439], [4.948, 2.857, 15.439], [3.045, 4.835, 15.439], [1.142, 6.812, 15.439], [4.187, 0.22, 15.439], [7.612, 3.516, 15.439], [5.709, 5.494, 15.439], [3.806, 7.472, 15.439], [6.851, 0.879, 15.439], [0.0, 0.0, 13.287], [2.664, 0.659, 13.287], [0.761, 2.637, 13.287], [-1.142, 4.615, 13.287], [-3.045, 6.593, 13.287], [5.329, 1.318, 13.287], [3.426, 3.296, 13.287], [1.522, 5.274, 13.287], [-0.381, 7.252, 13.287], [7.993, 1.978, 13.287], [6.09, 3.956, 13.287], [4.187, 5.933, 13.287], [2.284, 7.911, 13.287], [-0.381, 1.538, 11.184], [2.284, 2.198, 11.184], [0.381, 4.175, 11.184], [-1.522, 6.153, 11.184], [-3.426, 8.131, 11.184], [4.948, 2.857, 11.184], [3.045, 4.835, 11.184], [1.142, 6.812, 11.184], [4.187, 0.22, 11.184], [7.612, 3.516, 11.184], [5.709, 5.494, 11.184], [3.806, 7.472, 11.184], [6.851, 0.879, 11.184], [0.0, 0.0, 9.037], [2.664, 0.659, 9.037], [0.761, 2.637, 9.037], [-1.142, 4.615, 9.037], [-3.045, 6.593, 9.037], [5.329, 1.318, 9.037], [3.426, 3.296, 9.037], [1.522, 5.274, 9.037], [-0.381, 7.252, 9.037], [7.993, 1.978, 9.037], [6.09, 3.956, 9.037], [4.187, 5.933, 9.037], [2.284, 7.911, 9.037], [-0.381, 1.538, 7.0], [2.284, 2.198, 7.0], [0.381, 4.175, 7.0], [-1.522, 6.153, 7.0], [-3.426, 8.131, 7.0], [4.948, 2.857, 7.0], [3.045, 4.835, 7.0], [1.142, 6.812, 7.0], [4.187, 0.22, 7.0], [7.612, 3.516, 7.0], [5.709, 5.494, 7.0], [3.806, 7.472, 7.0], [6.851, 0.879, 7.0]]}, "structure_after_dft": {"cell_A": [[9.896, 0.0, 0.0], [-4.948, 8.57, 0.0], [0.0, 0.0, 30.365]], "symbols": ["W", "Se", "Se", "W", "Se", "Se", "W", "Se", "Se", "W", "Se", "Se", "W", "Se", "Se", "W", "Se", "Se", "W", "Se", "Se", "W", "Se", "Se", "W", "Se", "Se", "Ru", "Ru", "Ru", "Ru", "Ru", "Ru", "Ru", "Ru", "Ru", "Ru", "Ru", "Ru", "Ru", "Ru", "Ru", "Ru", "Ru", "Ru", "Ru", "Ru", "Ru", "Ru", "Ru", "Ru", "Ru", "Ru", "Ru", "Ru", "Ru", "Ru", "Ru", "Ru", "Ru", "Ru", "Ru", "Ru", "Ru", "Ru", "Ru", "Ru", "Ru", "Ru", "Ru", "Ru", "Ru", "Ru", "Ru", "Ru", "Ru", "Ru", "Ru", "Ru", "Ru", "Ru", "Ru", "Ru", "Ru", "Ru", "Ru", "Ru", "Ru", "Ru", "Ru", "Ru", "Ru", "Ru", "Ru", "Ru", "Ru", "Ru", "Ru", "Ru", "Ru", "Ru", "Ru", "Ru", "Ru", "Ru"], "positions_A": [[8.003, 0.073, 21.634], [7.983, 1.972, 23.308], [7.984, 1.974, 19.977], [6.328, 2.905, 21.635], [6.307, 4.838, 23.263], [6.32, 4.78, 19.917], [4.686, 5.787, 21.566], [4.715, 7.678, 23.261], [4.711, 7.754, 19.916], [11.302, 0.088, 21.602], [11.302, 1.992, 23.264], [11.248, 2.011, 19.917], [9.619, 2.941, 21.635], [9.624, 4.861, 23.262], [9.561, 4.82, 19.918], [7.957, 5.791, 21.602], [7.983, 7.687, 23.266], [7.982, 7.688, 19.847], [14.587, 0.042, 21.601], [14.558, 1.95, 23.262], [14.626, 1.917, 19.916], [12.935, 2.922, 21.567], [12.931, 4.83, 23.219], [12.931, 4.829, 19.824], [11.277, 5.781, 21.566], [11.288, 7.66, 23.263], [11.331, 7.698, 19.915], [-0.032, -0.036, 17.457], [2.671, 0.648, 17.429], [0.807, 2.605, 17.459], [-1.095, 4.607, 17.458], [-3.039, 6.605, 17.429], [5.312, 1.363, 17.457], [3.443, 3.342, 17.428], [1.554, 5.237, 17.428], [-0.393, 7.25, 17.429], [7.992, 1.977, 17.482], [6.094, 4.012, 17.46], [4.14, 5.926, 17.428], [2.233, 7.886, 17.459], [-0.381, 1.538, 15.425], [2.284, 2.198, 15.425], [0.381, 4.175, 15.425], [-1.522, 6.153, 15.425], [-3.426, 8.131, 15.425], [4.948, 2.857, 15.425], [3.045, 4.835, 15.425], [1.142, 6.812, 15.425], [4.187, 0.22, 15.425], [7.612, 3.516, 15.425], [5.709, 5.494, 15.425], [3.806, 7.472, 15.425], [6.851, 0.879, 15.425], [0.0, 0.0, 13.312], [2.664, 0.659, 13.312], [0.761, 2.637, 13.312], [-1.142, 4.615, 13.312], [-3.045, 6.593, 13.312], [5.329, 1.318, 13.312], [3.426, 3.296, 13.312], [1.522, 5.274, 13.312], [-0.381, 7.252, 13.312], [7.993, 1.978, 13.312], [6.09, 3.956, 13.312], [4.187, 5.933, 13.312], [2.284, 7.911, 13.312], [-0.381, 1.538, 11.185], [2.284, 2.198, 11.185], [0.381, 4.175, 11.185], [-1.522, 6.153, 11.185], [-3.426, 8.131, 11.185], [4.948, 2.857, 11.185], [3.045, 4.835, 11.185], [1.142, 6.812, 11.185], [4.187, 0.22, 11.185], [7.612, 3.516, 11.185], [5.709, 5.494, 11.185], [3.806, 7.472, 11.185], [6.851, 0.879, 11.185], [0.0, 0.0, 9.074], [2.664, 0.659, 9.074], [0.761, 2.637, 9.074], [-1.142, 4.615, 9.074], [-3.045, 6.593, 9.074], [5.329, 1.318, 9.074], [3.426, 3.296, 9.074], [1.522, 5.274, 9.074], [-0.381, 7.252, 9.074], [7.993, 1.978, 9.074], [6.09, 3.956, 9.074], [4.187, 5.933, 9.074], [2.284, 7.911, 9.074], [-0.381, 1.538, 7.058], [2.284, 2.198, 7.058], [0.381, 4.175, 7.058], [-1.522, 6.153, 7.058], [-3.426, 8.131, 7.058], [4.948, 2.857, 7.058], [3.045, 4.835, 7.058], [1.142, 6.812, 7.058], [4.187, 0.22, 7.058], [7.612, 3.516, 7.058], [5.709, 5.494, 7.058], [3.806, 7.472, 7.058], [6.851, 0.879, 7.058]]}}], "notes_on_the_results": {"notes": ["the sheet is chemically bound, by over 1 J/m², so mixed states may lie in its gap, and the barriers only say where the free sheet's edges would lie"]}, "run_times": ["starting structure from the learned potential PET-MAD, 2 runs (92 to 105 atoms): 55 to 59 s each on 16 vCPUs (AMD EPYC).", "r²SCAN+rVV10 relaxation in our DFT code (92 atoms): 1,333 s on 16 vCPUs (Intel Xeon).", "r²SCAN+rVV10 single point in our DFT code, 2 runs (92 to 105 atoms): 180 to 239 s each on 60 vCPUs (AMD EPYC, Intel Xeon).", "r²SCAN+rVV10 single points on the whole and its two parts in our DFT code (92 atoms): 212 s on 16 vCPUs (AMD EPYC).", "r²SCAN+rVV10 relaxation in our DFT code (105 atoms): 263 s on 60 vCPUs (AMD EPYC).", "r²SCAN+rVV10 single points on the whole and its two parts in our DFT code (105 atoms): 195 s on 60 vCPUs (AMD EPYC)."]}